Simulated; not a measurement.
{"formula": "CdZn7Se8", "space_group": "F-43m", "property": "point defect", "of": {"defect": "Fe on Zn's site", "site": ["Zn", "24g", 0.0007, 0.25, 0.25]}, "method": {"name": "HSE06 supercell at one k-point, with the atoms held where r²SCAN left them after a search in PBEsol, and corrected for its size", "program": "VASP 6.6.1, with our DFT code for the band gap and the permittivities, and pydefect 0.10.1 for the correction", "known_error": "Twelve levels of V to Ni in five semiconductors, none an oxide or halide, lay 0.2 eV too near the valence band on average and up to 0.75."}, "notes": ["Where Fe has a partly filled d or f shell, its levels are less sure, since its structures and spins are r²SCAN's, and a hybrid too can misplace such a shell.", "An electron that might trap itself beside it wasn't sought. Only the nearest neighbours are listed, so longer bonds may be left out.", "The remaining notes are on the crystal's structure and ground state.", "The gap in r²SCAN is typically 20 to 30% too narrow, by our tests."], "structure": {"cell": {"a": 11.452}, "sites": [["Cd", "4a", 0, 0, 0], ["Zn", "4b", 0.5, 0.5, 0.5], ["Zn", "24g", 0.0007, 0.25, 0.25], ["Se", "16e", 0.3749, 0.3749, 0.3749], ["Se", "16e", 0.8692, 0.8692, 0.8692]], "relaxed_in": "r²SCAN", "starting_structure": "an ordered model of a disordered alloy, made by putting other elements into a structure from the Materials Project or the Crystallography Open Database and relaxing it with the learned potential PET-OMat"}, "values": {"host_band_gap_eV": 2.21, "stable_charges": [1, 0], "transition_levels": [{"charges": "+1/0", "above_valence_band_eV": 0.28, "below_conduction_band_eV": 1.94}]}, "ground_state": {"method": "r²SCAN", "program": "our DFT code", "energy_above_hull_meV_per_atom": 12, "magnetic_order": "none"}, "notes_on_the_results": {"notes": ["Charges from +2 to −2 were calculated, in a supercell of 64 atoms whose images lie 11.5 Å apart. There, at one mean-value k-point, away from Γ, VASP relaxed 24 defect structures with PBEsol, and then, with r²SCAN, the best at each charge that the defect held. A relaxation stops, often at its first step in the second functional, once it is predicted to gain under 4 meV more in the first or 8 meV in the second, and that gain is counted. One that runs out of steps may have up to 50 meV left. The size correction (after Kumagai and Oba) uses a static permittivity of 9.6. Of two sites it is on the one that is lowest at a charge of 0, by 0.17 eV in PBEsol. Its other charges were started only there, and on another site its levels may differ.", "VASP then ran HSE06 on three of the defect's structures and on the perfect cell, with the atoms held. Those are the states that were stable in r²SCAN or might become so, and the hybrid hasn't tested any other charge. The valence-band top is the perfect cell's highest level, moved by r²SCAN's step from its k-point to the true top, and the gap of 2.2 eV is HSE06's by our DFT code.", "As the Fermi level rises through the gap, the defect's charge goes from +1 to 0. (+1/0) lies 0.28 eV above the valence-band top and 1.94 eV below the conduction-band bottom. No negative state was found to be stable in the gap (though the crossing (0/−1) lies only 0.50 eV inside the conduction band).", "Counting from the valence-band top, the study from r²SCAN's energies, in the same gap, has (+1/0) at 0.75 eV.", "At a charge of 0, with four unpaired electrons and 96% of the atoms' spin on one Fe, it has 4 Se at 2.46 to 2.49 Å, where Zn had 4 Se at 2.45 to 2.47 Å. At a charge of +1, with five unpaired electrons and 86% of the atoms' spin on one Fe, it has 4 Se at 2.41 to 2.45 Å, where Zn had 4 Se at 2.45 to 2.47 Å."]}, "run_times": {"this_property": ["Our DFT code, r²SCAN single point (16 atoms, 3×3×3 k-mesh): 6 s on 4 vCPUs (AMD EPYC).", "Our DFT code, HSE06 single point (16 atoms, 3×3×3 k-mesh): 28 s on 16 vCPUs (AMD EPYC).", "Our DFT code, r²SCAN single point with band energies (16 atoms, 4×4×4 k-mesh, bands at 4 k-points): 8 s on 4 vCPUs (AMD EPYC).", "Our DFT code, r²SCAN DFPT Γ-point phonons, permittivity and Born charges with their ground state (16 atoms, 4×4×4 k-mesh, 4×4×4 k-mesh for the density and further k-points of its own for the field's response): 78 s on 16 vCPUs (AMD EPYC).", "pydefect, finite-size charge corrections, 27 runs: 2 to 4 s each on 4 vCPUs, summing to 72 s.", "Its runs, timed or not, include those on the perfect crystal, and the semilocal search for the defect's structures."]}}